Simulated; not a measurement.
{"series": "Core levels after adsorption of water and the alcohols, ROH, on amorphous HfO₂ with 6.7 OH per nm²", "what_changes": "the group R", "about": "These values are gathered from the members' own records, and the series may have further members that aren't given here. A pair of members is compared in the methods that have both. The methods disagree on it if two put it in opposite orders, each by more than any stated margin, and it's otherwise too close to tell if one is within that margin. Signs are counted likewise. A percentage is null where the mean size is within the margin. Agreement between methods doesn't show that they're right.", "quantities": [{"quantity": "O 1s binding energy from the clean face's vacuum level, in eV", "methods_and_checks": ["Plane-wave PAW DFT in VASP 6.6.1, as the difference of total energies with and without a core hole, corrected on a surface for the hole's periodic images. Each functional takes the same structure, which r²SCAN+rVV10 in our DFT code relaxed, mostly from a learned potential's proposal. Each element's binding energies are tied to one measured line, so the functionals' agreement on their size shows little, and it's their changes between members that test them. The runs have a frozen core, and on our test molecules r²SCAN's 2p shifts of Al, Si, P and S were on average 6 to 7% larger than all-electron PySCF's, by up to 0.6 eV, and some metals' were off by as large a share or more. A small shift whose initial- and final-state parts nearly cancel can be off by a larger one. A member with unlike atoms of an element gives the sort that its note names. Unless the quantity names an element, that atom can be of another element from one member to the next, as the one that binds comes first. Outside metals each face has its own zero, its vacuum level, so a change of binding energy between faces includes that of their potentials, and spectra wouldn't show it as it stands. Members can differ in their site and coverage, and their own records have the known errors."], "members": [{"member": "H2O", "note": "1s of O in H2O, bonded to 2 H, and to Hf of the surface; its sort is unchecked against measurements", "r²SCAN": 537.86, "HSE06": 537.89, "PBEsol": 537.76}, {"member": "MeOH", "note": "1s of O in MeOH, bonded to H and C, and to Hf of the surface; its sort is unchecked against measurements", "r²SCAN": 537.68, "HSE06": 537.69, "PBEsol": 537.66}, {"member": "EtOH", "note": "1s of O in EtOH, bonded to H and C, and to Hf of the surface; its sort is unchecked against measurements", "r²SCAN": 538.05, "HSE06": 538.07, "PBEsol": 538.0}, {"member": "iPrOH", "note": "1s of O in iPrOH, bonded to H and C, and to Hf of the surface; its sort is unchecked against measurements", "r²SCAN": 537.83, "HSE06": 537.84, "PBEsol": 537.78}, {"member": "BuOH", "note": "1s of O in BuOH, bonded to H and C, and to Hf of the surface; its sort is unchecked against measurements", "r²SCAN": 537.5, "HSE06": 537.51, "PBEsol": 537.48}, {"member": "tBuOH", "note": "1s of O in tBuOH, bonded to H and C, and to Hf of the surface; its sort is unchecked against measurements", "r²SCAN": 537.97, "HSE06": 537.99, "PBEsol": 537.92}], "agreement": {"margin": 0.1, "all methods": {"on_each_member's_sign": {"agree": 6, "disagree": 0}, "on_each_pair's_order": {"agree": 11, "disagree": 0, "too_close_to_tell": 4}}, "HSE06 against r²SCAN": {"on_each_member's_sign": {"agree": 6, "disagree": 0}, "on_each_pair's_order": {"agree": 12, "disagree": 0, "too_close_to_tell": 3}, "mean_difference": 0.0167, "mean_absolute_difference_as_percent_of_the_mean_size": 0.0, "mean_absolute_difference_in_changes_between_members_as_percent_of_their_mean_size": 3.8}, "PBEsol against r²SCAN": {"on_each_member's_sign": {"agree": 6, "disagree": 0}, "on_each_pair's_order": {"agree": 12, "disagree": 0, "too_close_to_tell": 3}, "mean_difference": -0.0483, "mean_absolute_difference_as_percent_of_the_mean_size": 0.0, "mean_absolute_difference_in_changes_between_members_as_percent_of_their_mean_size": 13.4}}}, {"quantity": "shift of the named atom's line from the free molecule's, in eV", "methods_and_checks": ["Plane-wave PAW DFT in VASP 6.6.1, as the difference of total energies with and without a core hole, corrected on a surface for the hole's periodic images. Each functional takes the same structure, which r²SCAN+rVV10 in our DFT code relaxed, mostly from a learned potential's proposal. Each element's binding energies are tied to one measured line, so the functionals' agreement on their size shows little, and it's their changes between members that test them. The runs have a frozen core, and on our test molecules r²SCAN's 2p shifts of Al, Si, P and S were on average 6 to 7% larger than all-electron PySCF's, by up to 0.6 eV, and some metals' were off by as large a share or more. A small shift whose initial- and final-state parts nearly cancel can be off by a larger one. A member with unlike atoms of an element gives the sort that its note names. Unless the quantity names an element, that atom can be of another element from one member to the next, as the one that binds comes first. Outside metals each face has its own zero, its vacuum level, so a change of binding energy between faces includes that of their potentials, and spectra wouldn't show it as it stands. Members can differ in their site and coverage, and their own records have the known errors."], "members": [{"member": "H2O", "note": "1s of O in H2O, bonded to 2 H, and to Hf of the surface; counted from free H2O's O bonded to 2 H; its sort is unchecked against measurements", "r²SCAN": -2.04, "HSE06": -2.01, "PBEsol": -2.14}, {"member": "MeOH", "note": "1s of O in MeOH, bonded to H and C, and to Hf of the surface; counted from free MeOH's O bonded to H and C; its sort is unchecked against measurements", "r²SCAN": -1.43, "HSE06": -1.41, "PBEsol": -1.52}, {"member": "EtOH", "note": "1s of O in EtOH, bonded to H and C, and to Hf of the surface; counted from free EtOH's O bonded to H and C; its sort is unchecked against measurements", "r²SCAN": -0.71, "HSE06": -0.69, "PBEsol": -0.83}, {"member": "iPrOH", "note": "1s of O in iPrOH, bonded to H and C, and to Hf of the surface; counted from free iPrOH's O bonded to H and C; its sort is unchecked against measurements", "r²SCAN": -0.67, "HSE06": -0.65, "PBEsol": -0.78}, {"member": "BuOH", "note": "1s of O in BuOH, bonded to H and C, and to Hf of the surface; counted from free BuOH's O bonded to H and C; its sort is unchecked against measurements", "r²SCAN": -1.14, "HSE06": -1.13, "PBEsol": -1.23}, {"member": "tBuOH", "note": "1s of O in tBuOH, bonded to H and C, and to Hf of the surface; counted from free tBuOH's O bonded to H and C; its sort is unchecked against measurements", "r²SCAN": -0.3, "HSE06": -0.28, "PBEsol": -0.42}], "agreement": {"margin": 0.1, "all methods": {"on_each_member's_sign": {"agree": 6, "disagree": 0}, "on_each_pair's_order": {"agree": 14, "disagree": 0, "too_close_to_tell": 1}}, "HSE06 against r²SCAN": {"on_each_member's_sign": {"agree": 6, "disagree": 0}, "on_each_pair's_order": {"agree": 14, "disagree": 0, "too_close_to_tell": 1}, "mean_difference": 0.02, "mean_absolute_difference_as_percent_of_the_mean_size": 1.9, "mean_absolute_difference_in_changes_between_members_as_percent_of_their_mean_size": 0.9}, "PBEsol against r²SCAN": {"on_each_member's_sign": {"agree": 6, "disagree": 0}, "on_each_pair's_order": {"agree": 14, "disagree": 0, "too_close_to_tell": 1}, "mean_difference": -0.105, "mean_absolute_difference_as_percent_of_the_mean_size": 10.0, "mean_absolute_difference_in_changes_between_members_as_percent_of_their_mean_size": 2.2}}}, {"quantity": "shift from the substrate's own line, of a surface atom that the species has changed, in eV", "methods_and_checks": ["Plane-wave PAW DFT in VASP 6.6.1, as the difference of total energies with and without a core hole, corrected on a surface for the hole's periodic images. Each functional takes the same structure, which r²SCAN+rVV10 in our DFT code relaxed, mostly from a learned potential's proposal. Each element's binding energies are tied to one measured line, so the functionals' agreement on their size shows little, and it's their changes between members that test them. The runs have a frozen core, and on our test molecules r²SCAN's 2p shifts of Al, Si, P and S were on average 6 to 7% larger than all-electron PySCF's, by up to 0.6 eV, and some metals' were off by as large a share or more. A small shift whose initial- and final-state parts nearly cancel can be off by a larger one. A member with unlike atoms of an element gives the sort that its note names. Unless the quantity names an element, that atom can be of another element from one member to the next, as the one that binds comes first. Outside metals each face has its own zero, its vacuum level, so a change of binding energy between faces includes that of their potentials, and spectra wouldn't show it as it stands. Members can differ in their site and coverage, and their own records have the known errors."], "members": [{"member": "H2O", "note": "4f7/2 of surface Hf bonded to 6 O, and to O of the species; its sort is unchecked against measurements", "r²SCAN": 0.38, "HSE06": 0.4, "PBEsol": 0.34}, {"member": "MeOH", "note": "4f7/2 of surface Hf bonded to 6 O, and to O of the species; its sort is unchecked against measurements", "r²SCAN": 0.4, "HSE06": 0.43, "PBEsol": 0.36}, {"member": "EtOH", "note": "4f7/2 of surface Hf bonded to 6 O, and to O of the species; its sort is unchecked against measurements", "r²SCAN": 0.28, "HSE06": 0.3, "PBEsol": 0.26}, {"member": "iPrOH", "note": "4f7/2 of surface Hf bonded to 6 O, and to O of the species; its sort is unchecked against measurements", "r²SCAN": 0.28, "HSE06": 0.3, "PBEsol": 0.25}, {"member": "BuOH", "note": "4f7/2 of surface Hf bonded to 6 O, and to O of the species; its sort is unchecked against measurements", "r²SCAN": 0.43, "HSE06": 0.46, "PBEsol": 0.39}, {"member": "tBuOH", "note": "4f7/2 of surface Hf bonded to 6 O, and to O of the species; its sort is unchecked against measurements", "r²SCAN": 0.29, "HSE06": 0.31, "PBEsol": 0.27}], "agreement": {"margin": 0.1, "all methods": {"on_each_member's_sign": {"agree": 6, "disagree": 0}, "on_each_pair's_order": {"agree": 4, "disagree": 0, "too_close_to_tell": 11}}, "HSE06 against r²SCAN": {"on_each_member's_sign": {"agree": 6, "disagree": 0}, "on_each_pair's_order": {"agree": 6, "disagree": 0, "too_close_to_tell": 9}, "mean_difference": 0.0233, "mean_absolute_difference_as_percent_of_the_mean_size": 6.8, "mean_absolute_difference_in_changes_between_members_as_percent_of_their_mean_size": null}, "PBEsol against r²SCAN": {"on_each_member's_sign": {"agree": 6, "disagree": 0}, "on_each_pair's_order": {"agree": 4, "disagree": 0, "too_close_to_tell": 11}, "mean_difference": -0.0317, "mean_absolute_difference_as_percent_of_the_mean_size": 9.2, "mean_absolute_difference_in_changes_between_members_as_percent_of_their_mean_size": null}}}, {"quantity": "C 1s binding energy from the clean face's vacuum level, in eV", "methods_and_checks": ["Plane-wave PAW DFT in VASP 6.6.1, as the difference of total energies with and without a core hole, corrected on a surface for the hole's periodic images. Each functional takes the same structure, which r²SCAN+rVV10 in our DFT code relaxed, mostly from a learned potential's proposal. Each element's binding energies are tied to one measured line, so the functionals' agreement on their size shows little, and it's their changes between members that test them. The runs have a frozen core, and on our test molecules r²SCAN's 2p shifts of Al, Si, P and S were on average 6 to 7% larger than all-electron PySCF's, by up to 0.6 eV, and some metals' were off by as large a share or more. A small shift whose initial- and final-state parts nearly cancel can be off by a larger one. A member with unlike atoms of an element gives the sort that its note names. Unless the quantity names an element, that atom can be of another element from one member to the next, as the one that binds comes first. Outside metals each face has its own zero, its vacuum level, so a change of binding energy between faces includes that of their potentials, and spectra wouldn't show it as it stands. Members can differ in their site and coverage, and their own records have the known errors."], "members": [{"member": "MeOH", "note": "1s of C in MeOH, bonded to 3 H and O; its sort is unchecked against measurements", "r²SCAN": 291.25, "HSE06": 291.31, "PBEsol": 291.12}, {"member": "EtOH", "note": "1s of C in EtOH, bonded to 2 H, O and C; its sort is unchecked against measurements", "r²SCAN": 291.41, "HSE06": 291.48, "PBEsol": 291.29}, {"member": "iPrOH", "note": "1s of C in iPrOH, bonded to H, O and 2 C; its sort is unchecked against measurements", "r²SCAN": 291.36, "HSE06": 291.46, "PBEsol": 291.29}, {"member": "BuOH", "note": "1s of C in BuOH, bonded to 2 H, O and C; its sort is unchecked against measurements", "r²SCAN": 291.36, "HSE06": 291.43, "PBEsol": 291.27}, {"member": "tBuOH", "note": "1s of C in tBuOH, bonded to O and 3 C; its sort is unchecked against measurements", "r²SCAN": 291.88, "HSE06": 292.0, "PBEsol": 291.88}], "agreement": {"margin": 0.1, "all methods": {"on_each_member's_sign": {"agree": 5, "disagree": 0}, "on_each_pair's_order": {"agree": 7, "disagree": 0, "too_close_to_tell": 3}}, "HSE06 against r²SCAN": {"on_each_member's_sign": {"agree": 5, "disagree": 0}, "on_each_pair's_order": {"agree": 7, "disagree": 0, "too_close_to_tell": 3}, "mean_difference": 0.084, "mean_absolute_difference_as_percent_of_the_mean_size": 0.0, "mean_absolute_difference_in_changes_between_members_as_percent_of_their_mean_size": 11.5}, "PBEsol against r²SCAN": {"on_each_member's_sign": {"agree": 5, "disagree": 0}, "on_each_pair's_order": {"agree": 7, "disagree": 0, "too_close_to_tell": 3}, "mean_difference": -0.082, "mean_absolute_difference_as_percent_of_the_mean_size": 0.0, "mean_absolute_difference_in_changes_between_members_as_percent_of_their_mean_size": 23.7}}}]}